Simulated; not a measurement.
{"formula": "ZrSi2", "space_group": "Cmcm", "property": "dilute substitutional solute", "of": {"solute": "Al"}, "method": {"name": "r²SCAN supercell, relaxed in a fixed cell and corrected for its strain", "program": "dft", "known_error": "In pure non-magnetic metals, plain r²SCAN missed 22 measured heats of solution by 0.13 eV on average and up to 0.5, 32 changes of volume by 0.6 Å³ and up to 3.8, with transition metals' the worst, and 18 bindings with a vacancy by 0.07 eV and up to 0.2, and all three heats at saturation were 0.3 to 0.7 eV too high; no compound was checked."}, "notes": ["One atom of Al took the place of one of Si or Zr in a supercell of 54 atoms that repeats every 9.3 Å, and the atoms were relaxed in the fixed cell. Each of three unlike sites was calculated.", "No site between the atoms was calculated. Each relaxation kept its starting symmetry, so a lower form with less would have been missed. Zero-point motion and the entropy of vibrations are left out.", "An element's sites are numbered in the order in which the structure lists them."], "structure": {"cell": {"a": 3.687, "b": 14.87, "c": 3.666}, "sites": [["Zr", "4c", 0, 0.1059, 0.25], ["Si", "4c", 0, 0.4483, 0.25], ["Si", "4c", 0, 0.7497, 0.25]], "relaxed_in": "r²SCAN", "starting_structure": "a measured one from the Crystallography Open Database"}, "values": {"replaces": "Si", "site": ["Si", "4c", 0, 0.7497, 0.25], "heat_of_solution_from_its_element_eV": -0.09, "chemical_potential_of_the_replaced_atom_for_that_heat_from_its_element_eV": -0.01, "heat_of_solution_at_saturation_eV": -0.04, "change_of_volume_Å3_per_solute_atom": 2.2}, "ground_state": {"method": "r²SCAN", "program": "dft", "energy_above_hull_meV_per_atom": 0, "magnetic_order": "none"}, "notes_on_the_results": {"notes": ["Its heat of solution on Si2 is −0.09 eV, counted from fcc Al (space group Fm-3m), so dissolving it gives off heat. That is for the growth of the host that favours the solute most, with a chemical potential, counted from the element at 0 K, of −0.01 eV for Si, in equilibrium with solid ZrSi from the Materials Project. It would be 0.17 eV on Si1 and 2.06 eV on Zr, in the growth that favours each. At saturation the heat on Si2 is −0.04 eV, with chemical potentials, counted from the elements at 0 K, of −0.05 eV for Al and −0.01 eV for Si, in equilibrium with solid ZrSi from the Materials Project and solid ZrAl₃ from the Materials Project. With little or no cost even then, it may dissolve far beyond the dilute limit, or form a compound that isn't listed.", "Relaxing moves the nearest atoms: 4 Si by 0.02 Å outwards on average; 4 Zr by 0.05 Å outwards on average. By the cell's stress and the host's bulk modulus, each atom of Al would swell the crystal by 2.2 Å³, or 13% of a mean atom's volume. No moment was put on the solute."]}, "run_times": {"this_property": ["Choice of a supercell: 2 s on 16 vCPUs (Intel Xeon).", "r²SCAN single point, 3 runs (6 atoms, 1,728 k-points): 17 to 21 s each on 4 vCPUs (AMD EPYC), summing to 55 s.", "r²SCAN single point, 6 runs (54 atoms): from 23 s (16 k-points, spin-polarised) to 2.4 min (192 k-points) on 16 vCPUs, summing to 7.8 min.", "r²SCAN relaxation in a fixed cell, 6 runs (54 atoms, 16 k-points): from 18 s (4 steps) to 28 s (6 steps) on 16 vCPUs (AMD EPYC), summing to 2.3 min.", "Together these used 2.7 vCPU-hours.", "Its runs, timed or not, include those on the perfect crystal, but not any shared ones behind its elements' energies and its competing phases."]}}